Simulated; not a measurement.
{"formula": "Cd4P2I3", "space_group": "Pbca", "property": "relaxed structure and ground state", "method": {"name": "RPBE", "program": "dft", "in_general": "The crystal is relaxed with density functional theory in a plane-wave PAW code, using RPBE, a GGA functional, with spin. DFT starts from a learned potential's guess (PET-MAD or PET-OMat) where that lies near the starting structure, and from the starting structure too where the guess goes far. A few collinear magnetic orders are tried wherever a moment survives, and the relaxation keeps the starting symmetry unless such an order lowers it. All this is at 0 K, for perfectly ordered crystals, without zero-point energy, spin–orbit coupling, a Hubbard U or long-range dispersion forces.", "caveats": ["Spin–orbit coupling, which is left out, may narrow this gap. In our tests on 207 iodides, pooled over methods from PBE and r²SCAN to hybrids and G₀W₀, it took 0.2 eV off the gap in the median, and up to 0.5."]}, "structure": {"cell": {"a": 13.012, "b": 13.515, "c": 13.158}, "sites": [["Cd", "8c", 0.0418, 0.2154, 0.0613], ["Cd", "8c", 0.0831, 0.0597, 0.7906], ["Cd", "8c", 0.0934, 0.5165, 0.9322], ["Cd", "8c", 0.2036, 0.5858, 0.5737], ["P", "8c", 0.0509, 0.5465, 0.4523], ["P", "8c", 0.0957, 0.1042, 0.5975], ["I", "8c", 0.063, 0.738, 0.6721], ["I", "8c", 0.1805, 0.0714, 0.2494], ["I", "8c", 0.2476, 0.6748, 0.9308]], "relaxed_in": "RPBE", "starting_structure": "a measured one from the Crystallography Open Database", "before_relaxation": {"space_group": "Pbca", "cell": {"a": 12.654, "b": 12.89, "c": 12.725}, "sites": [["Cd", "8c", 0.041, 0.2146, 0.0735], ["Cd", "8c", 0.0881, 0.0579, 0.7902], ["Cd", "8c", 0.0947, 0.5178, 0.9304], ["Cd", "8c", 0.2032, 0.5928, 0.5745], ["P", "8c", 0.0531, 0.5476, 0.452], ["P", "8c", 0.0964, 0.102, 0.5982], ["I", "8c", 0.0631, 0.7485, 0.676], ["I", "8c", 0.1828, 0.0748, 0.247], ["I", "8c", 0.2471, 0.6812, 0.9296]]}}, "values": {"volume_Å3_per_atom": 32.14, "density_g_per_cm3": 5.12, "formation_energy_eV_per_atom": -0.351, "band_gap_eV": 1.36, "least_direct_gap_eV": 1.36, "magnetic_order": "none"}, "measured": ["Measured at an unlisted temperature: a = 12.654 Å, b = 12.890 Å and c = 12.725 Å (Rebbah et al., Acta Crystallographica B, 1980; COD 1001135). The relaxed volume is 11.5% larger. In the measured cell, the relaxed fractional coordinates put every atom within 0.16 Å of its measured place."], "notes_on_the_results": {"notes": ["Relaxed Cd₄P₂I₃: space group Pbca, 72 atoms in the primitive cell, 32.14 Å³ per atom, 5.12 g/cm³", "Neighbours: Cd1 and Cd2 have 2 P at 2.58 to 2.62 Å (159 to 166° apart) and 3 I at 3.11 to 3.63 Å [1 more I at 3.82 to 3.90 Å]. Cd3 has 2 P at 2.72 and 2.76 Å, 2 I at 2.91 and 2.93 Å and 2 Cd at 3.05 and 3.52 Å [CdP₂I₂, with angles of 91 to 116°]. Cd4 has 2 P at 2.60 and 2.64 Å (148° apart), 2 I at 3.04 and 3.15 Å and 1 Cd at 3.52 Å [CdP₂I₂, with angles of 87 to 148°; 1 more I at 3.79 Å]. P1 has 1 P at 2.22 Å and 3 Cd (1 at 2.59 and 2 at 2.60 Å). P2 has 5 Cd at 2.58 to 2.76 Å. I1 and I3 have 3 Cd at 2.93 to 3.37 Å. I2 has 4 Cd (2 at 2.91 to 3.15 and 2 at 3.59 to 3.63 Å, the nearest two 112° apart).", "Formation energy: −0.351 eV per atom, from hcp Cd (space group P6_3/mmc), black P (space group Cmce; measured enthalpies usually start from red P or else from white P, which lies higher) and solid I₂ (space group Cmce).", "Magnetism: no moments survive from a start with parallel spins.", "Band gap (RPBE): 1.36 eV, direct, at Γ. Spin–orbit coupling, which is left out, may narrow this gap. In our tests on 207 iodides, pooled over methods from PBE and r²SCAN to hybrids and G₀W₀, it took 0.2 eV off the gap in the median, and up to 0.5."]}, "run_times": {"this_calculation": ["The learned potential PET-MAD, first guess at the structure, which DFT may not use (72 atoms): 16 s on 4 vCPUs (AMD EPYC).", "RPBE single point, 2 runs (72 atoms): 2.0 min (4 k-points, spin-polarised) and 2.5 min (3×3×3 k-mesh) on 16 vCPUs.", "RPBE relaxation (72 atoms, 4 k-points, 7 steps): 78 s on 16 vCPUs (AMD EPYC).", "RPBE single point with band energies, 3 runs (72 atoms, 4 k-points): from 2.9 min (bands at 8 k-points) to 9.0 min (bands at 42 k-points) on 16 vCPUs (AMD EPYC), summing to 16 min.", "Together these used 5.9 vCPU-hours."]}}